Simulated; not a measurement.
{"formula": "BaMnPF", "space_group": "P4/nmm", "property": "effective masses", "method": {"name": "r²SCAN without spin–orbit coupling or phonons, as the bare bands' conductivity masses, averaged over each edge's carriers at 300 K", "program": "The DFT code and BoltzTraP2 26.3.1", "known_error": "We have no test on magnets or on bands as narrow as its electrons', whose masses depend strongly on the functional, and whose real carriers often hop as small polarons."}, "notes": ["A carrier's mass is the harmonic mean over directions.", "The distance to the next band is the least at one k-point, among the states within 0.1 eV of the edge.", "Spin–orbit coupling splits a degenerate valence top, and can make the holes' density-of-states mass lighter.", "The moments are held in their order, which a real crystal may have lost at 300 K. Another order, even of nearly the same energy, can halve or double a heavy mass.", "Values are capped at 50 mₑ. A heavier mass is only rough, and the interpolation's noise can make it far too light.", "The remaining notes are on the crystal's structure and ground state.", "r²SCAN can choose the wrong magnetic order, or give one to a crystal that really has none."], "caution": "Some of these results are doubtful; see the notes after them.", "values": {"electron_mass_mₑ": 3.2, "electron_masses_by_direction_mₑ": {"in the ab plane": 2.2, "along c": 35}, "electron_density_of_states_mass_mₑ": 7.5, "effective_density_of_conduction_states_at_300_K_per_cm3": 5.2e+20, "conduction_bottom_at": "M", "distance_to_the_next_conduction_band_of_its_spin_eV": 0.0, "hole_mass_mₑ": 0.81, "hole_masses_by_direction_mₑ": {"in the ab plane": 0.54, "along c": "over 50"}, "hole_density_of_states_mass_mₑ": 3.3, "effective_density_of_valence_states_at_300_K_per_cm3": 1.5e+20, "valence_top_at": "Γ", "distance_to_the_next_valence_band_of_its_spin_eV": 0.0}, "structure": {"origin_choice": 2, "cell": {"a": 4.166, "c": 9.522}, "sites": [["Ba", "2c", 0.25, 0.25, 0.3329], ["Mn", "2a", 0.75, 0.25, 0], ["P", "2c", 0.25, 0.25, 0.8593], ["F", "2b", 0.75, 0.25, 0.5]], "relaxed_in": "r²SCAN", "starting_structure": "a measured one from the Crystallography Open Database"}, "ground_state": {"method": "r²SCAN", "program": "dft", "energy_above_hull_meV_per_atom": 0, "magnetic_order": "antiferromagnetic"}, "notes_on_the_results": {"notes": ["Two bands of one spin meet at the conduction bottom.", "Holes, whose edge lies at Γ: 0.54 mₑ in the ab plane and 850 along c, with a harmonic mean of 0.81. Their density-of-states mass, with all bands and valleys, is 3.32 mₑ. Two bands of one spin meet at the edge.", "HSE06 puts the conduction bottom at Γ, so the electrons' masses may differ from these.", "The remaining notes are on the crystal's structure and ground state.", "Without a U, the gap in r²SCAN of a compound with moments on an open d shell can be several times too narrow."]}, "run_times": {"this_property": ["r²SCAN single point with band energies, 2 runs (8 atoms, 256 k-points, spin-polarised): 24 s (bands at 2 k-points) and 46 s (bands at 40 k-points) on 4 vCPUs (AMD EPYC).", "r²SCAN single point with band energies, 5 runs (8 atoms, 256 k-points, spin-polarised): from 16 s (bands at 207 k-points) to 29 s (bands at 320 k-points) on 16 vCPUs (AMD EPYC), summing to 99 s.", "BoltzTraP2, band interpolation and Boltzmann transport (8 atoms, 10 bands, 703 irreducible k-points): 21 s on 4 vCPUs (Intel Xeon).", "Together these used 32 vCPU-minutes."]}}